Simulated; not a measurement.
{"formula": "Sr2AgSn5", "space_group": "I4mm", "property": "plasma frequency and Fermi velocity", "method": {"name": "r²SCAN", "program": "The DFT code and BoltzTraP2 26.3.1", "known_error": "In our tests on 28 metals, its plasma frequencies missed the measured ones by 13% in the median and were mostly too high, most of all in the magnets Fe and FeSn, at 1.7 and 2.6 times the measured."}, "notes": ["BoltzTraP2 interpolated the bands from 1452 irreducible k-points. The sums over the Fermi surface are at 300 K, without spin–orbit coupling. The plasma frequency is Drude's, unscreened. All electrons are taken to have one mean free path λ, which isn't calculated. Correlations that make electrons heavier are left out.", "The remaining notes are on the crystal's structure and ground state.", "r²SCAN puts grey tin, the reference for Sn, about 0.1 eV per atom too far below white tin, the metal (against the real difference in Mehl et al., arXiv:2010.07168). So a metal's formation energy can be about 0.1 eV too high for each Sn atom, as our fit to measured intermetallics also finds, with a wide scatter. That changes its energy above the hull only where elemental Sn is a competing phase."], "values": {"plasma_frequency_eV": 4.24, "rms_fermi_velocity_1e5_m_per_s": 6.88, "resistivity_times_mean_free_path_1e-16_ohm_m2": 20.1, "lowest_plasma_frequency_eV": 2.42, "highest_plasma_frequency_eV": 4.91, "resistivity_times_mean_free_path_along_best_axis_1e-16_ohm_m2": 15.4, "resistivity_times_mean_free_path_along_worst_axis_1e-16_ohm_m2": 50.0}, "structure": {"cell": {"a": 6.637, "c": 10.82}, "sites": [["Sr", "4b", 0, 0.5, 0], ["Ag", "2a", 0, 0, 0.1302], ["Sn", "2a", 0, 0, 0.5662], ["Sn", "8c", 0.2368, 0.2368, 0.76]], "relaxed_in": "r²SCAN", "starting_structure": "a calculated one from the Alexandria database"}, "ground_state": {"method": "r²SCAN", "program": "dft", "energy_above_hull_meV_per_atom": 105, "magnetic_order": "none"}, "notes_on_the_results": {"notes": ["The plasma frequency is 4.91 eV in the ab plane and 2.42 along c, with a root mean square of 4.24. On their own k-mesh, these sums have 0.43 states per eV and atom at the Fermi level.", "The resistivity times λ is 15.4 × 10⁻¹⁶ Ω m² in the ab plane and 50.0 along c, with a harmonic mean of 20.1."]}, "run_times": {"this_property": ["r²SCAN single point with band energies, 2 runs (8 atoms, 200 k-points): 44 s (bands at 40 k-points) and 50 s (bands at 89 k-points) on 4 vCPUs (Intel Xeon).", "r²SCAN single point with band energies, 7 runs (8 atoms, 200 k-points): from 23 s (bands at 219 k-points) to 1.8 min (bands at 320 k-points) on 16 vCPUs (Intel Xeon), summing to 6.0 min.", "BoltzTraP2, band interpolation and Boltzmann transport, 5 runs (8 atoms): from 3 s (4 bands, 40 irreducible k-points) to 12 s (5 bands, 1,452 irreducible k-points) on 4 vCPUs (AMD EPYC), summing to 27 s.", "Together these used 1.7 vCPU-hours."]}}